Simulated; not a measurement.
{"formula": "Mg5Ag2Ga2", "space_group": "C2/m", "property": "relaxed structure and formation energy", "method": {"name": "r²SCAN", "program": "dft", "known_error": "On alloys and other crystals with few anions or none in our tests, it missed measured formation enthalpies by 0.05 eV per atom and volumes by 1.5% on average. Its competing phases and elements may have used any of our builds. Put on one zero, their energies agreed within 0.13 meV per atom in nine of ten, but about one magnetic run in fifty ended in another state."}, "notes": ["A learned potential took the relaxation's first steps, and DFT finished it. No distortion of lower symmetry was looked for, except any that an order of spins or orbitals brings, so the crystal may be unstable against one.", "The hull is built from a list of measured and predicted phases of these elements, in the same method. Most of those were relaxed by a learned potential and then loosely by DFT, which in a few left the potential's cell as it was.", "In our tests the cohesive energies of 22 transition metals missed by 0.4 eV per atom on average, and a compound carries its elements' errors in proportion.", "The states at the Fermi level are averaged over about 0.1 eV.", "A label such as Mg1 counts that element's sites, in the structure's order.", "The formation energy is relative to hcp Mg, fcc Ag and α-Ga.", "Our list of phases has no other structure of this formula, so none was compared."], "values": {"formation_energy_eV_per_atom": -0.109, "energy_above_hull_meV_per_atom": 75, "cohesive_energy_eV_per_atom": 2.33, "band_gap_eV": 0.0, "states_at_fermi_level_per_eV_per_atom": 0.26, "unenhanced_sommerfeld_coefficient_mJ_per_K2_per_mol_of_atoms": 0.62, "density_g_per_cm3": 4.55, "volume_Å3_per_atom": 19.31, "magnetic_order": "none", "dimensions_of_bonding": 3, "is_polar": false, "nearest_neighbours_Å": {"Ga–Ga": 2.62, "Mg–Ga": 2.78, "Ag–Ga": 2.79, "Mg–Mg": 2.95}, "neighbours": {"Mg1": "6 Mg (4 at 2.95 and 2 at 3.07 Å) and 6 Ag (4 at 2.96 and 2 at 3.16 Å) [cuboctahedron]", "Mg2": "4 Ga (1 at 2.78, 1 at 2.87 and 2 at 2.97 Å), 2 Ag at 2.94 Å and 5 Mg at 2.97 to 3.13 Å", "Mg3": "3 Ga (2 at 2.82 and 1 at 3.43 Å), 4 Ag (1 at 2.91 and 3 at 2.97 Å) and 5 Mg (2 at 2.95, 1 at 2.97 and 2 at 3.13 Å)", "Ag": "1 Ga at 2.79 Å, 9 Mg at 2.91 to 3.16 Å and 2 Ag at 3.14 Å [cuboctahedron]", "Ga": "2 Ga at 2.62 Å, 7 Mg (6 at 2.78 to 2.97 and 1 at 3.43 Å) and 1 Ag at 2.79 Å"}, "lowest_mixture_of_other_formulas": [{"formula": "MgAg", "space_group": "Pm-3m", "share_of_atoms": 0.444, "formation_energy_eV_per_atom": -0.211, "structure_is_from": "the Materials Project"}, {"formula": "Mg2Ga", "space_group": "P-62c", "share_of_atoms": 0.333, "formation_energy_eV_per_atom": -0.154, "structure_is_from": "the Materials Project"}, {"formula": "MgGa", "space_group": "Cmcm", "share_of_atoms": 0.222, "formation_energy_eV_per_atom": -0.173, "structure_is_by_analogy": true}], "energy_above_that_mixture_meV_per_atom": 75}, "structure": {"cell": {"a": 9.626, "b": 4.199, "c": 8.651, "beta": 96.29}, "sites": [["Mg", "2a", 0, 0, 0], ["Mg", "4i", 0.0714, 0, 0.6631], ["Mg", "4i", 0.3711, 0, 0.7912], ["Ag", "4i", 0.3222, 0, 0.1178], ["Ga", "4i", 0.227, 0, 0.4104]], "relaxed_in": "r²SCAN", "before_relaxation": {"source": "a calculated one from the Alexandria database", "space_group": "C2/m", "cell": {"a": 9.65, "b": 4.241, "c": 8.786, "beta": 96.65}, "sites": [["Mg", "2a", 0, 0, 0], ["Mg", "4i", 0.0695, 0, 0.6625], ["Mg", "4i", 0.3716, 0, 0.7909], ["Ag", "4i", 0.3226, 0, 0.1169], ["Ga", "4i", 0.23, 0, 0.4098]]}}, "notes_on_the_results": {"notes": ["No moments survive from a start with parallel spins.", "Its electrons could fill whole bands, but these overlap the next by at least 1.89 eV."]}, "run_times": {"relaxation_and_ground_state": ["The learned potential PET-MAD, first guess at the structure, which DFT may not use (9 atoms): 15 s on 4 vCPUs (Intel Xeon).", "r²SCAN single point, 2 runs (9 atoms): 5 s (200 k-points, light settings) and 14 s (72 k-points, spin-polarised) on 4 vCPUs (AMD EPYC).", "r²SCAN single point, 2 runs (9 atoms): 6 s (200 k-points, spin-polarised, light settings) and 9 s (576 k-points) on 16 vCPUs (AMD EPYC).", "r²SCAN relaxation, 2 runs (9 atoms): 12 s (243 k-points, 6 steps) and 12 s (576 k-points, 4 steps) on 16 vCPUs.", "r²SCAN single point with band energies (9 atoms, 288 k-points, bands at 368 k-points): 10 s on 16 vCPUs (AMD EPYC).", "Together these used 15 vCPU-minutes."]}}